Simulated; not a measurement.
{"formula": "BaZnV2O7", "space_group": "P2_1/c", "property": "Seebeck coefficient against doping and temperature", "of": {"carriers": "holes"}, "method": {"name": "Boltzmann equation at a constant relaxation time, on HSE06's bands with spin–orbit coupling, as our own script fitted them to its levels and r²SCAN's", "program": "The DFT code and BoltzTraP2 26.3.1", "known_error": "In our only tests with gaps over 1 eV in r²SCAN, on three oxides and TiCoSb, whose gaps reach 2.2 eV, it fell short of all 14 measured coefficients, typically by a third."}, "notes": ["BoltzTraP2 interpolated the bands from 34 k-points that symmetry leaves distinct, and misses further points near the edges by about 3 meV.", "Each mass is that of one parabolic band with as many holes and the same conductivity or Seebeck coefficient.", "While one sign of carrier conducts, the coefficient depends on how the relaxation time changes with energy, and not on its length. The second set of values has scattering in proportion to the density of states, which in doped crystals missed measurements by more, nearly always falling short, and sometimes had the wrong sign.", "Doping only moves the Fermi level in the static crystal's bands, which is crude at 10²¹ per cm³. Phonon drag and polarons are left out, and whether the crystal can be so doped or so heated isn't calculated.", "The remaining notes are on the crystal's structure and ground state.", "In our tests on thirteen oxides of pentavalent V, the gap in r²SCAN was from 13% narrower than the measured one to 30% wider, and more often wider."], "caution": "Some of these results are doubtful; see the notes after them.", "values": {"net_doping_per_cm3": [1e+18, 1e+19, 1e+20, 1e+21], "seebeck_coefficient_microvolt_per_K": {"300 K": [703, 505, 307, 111], "600 K": [755, 557, 358, 159], "900 K": [789, 590, 392, 194]}, "seebeck_coefficient_with_scattering_by_density_of_states_microvolt_per_K": {"300 K": [681, 484, 291, 118], "600 K": [739, 541, 342, 139], "900 K": [764, 565, 366, 164]}, "seebeck_coefficient_by_axis_microvolt_per_K": {"best conducting": {"300 K": [712, 513, 315, 115], "600 K": [755, 556, 358, 155], "900 K": [783, 584, 386, 185]}, "second": {"300 K": [632, 434, 237, 70], "600 K": [766, 568, 373, 205], "900 K": [846, 648, 451, 265]}, "third": {"300 K": [652, 454, 255, 55], "600 K": [747, 549, 353, 191], "900 K": [834, 636, 439, 258]}}, "conductivity_over_relaxation_time_1e18_per_ohm_m_s": {"300 K": [0.0059, 0.059, 0.58, 5.3], "600 K": [0.0047, 0.047, 0.47, 4.2], "900 K": [0.0035, 0.035, 0.35, 3.2]}, "conductivity_over_relaxation_time_by_axis_1e18_per_ohm_m_s": {"best conducting": {"300 K": [0.016, 0.16, 1.5, 15], "600 K": [0.013, 0.13, 1.3, 12], "900 K": [0.0095, 0.095, 0.94, 8.5]}, "second": {"300 K": [0.0011, 0.011, 0.1, 0.57], "600 K": [0.00067, 0.0067, 0.065, 0.57], "900 K": [0.0006, 0.006, 0.059, 0.57]}, "third": {"300 K": [0.001, 0.01, 0.099, 0.52], "600 K": [0.00061, 0.0061, 0.059, 0.47], "900 K": [0.0005, 0.005, 0.05, 0.47]}}, "fermi_level_below_the_valence_band_top_eV": {"300 K": [-0.15, -0.09, -0.03, 0.05], "600 K": [-0.35, -0.24, -0.11, 0.02], "900 K": [-0.58, -0.4, -0.22, -0.03]}, "conductivity_mass_in_electron_masses": {"300 K": [4.8, 4.8, 4.8, 5.3], "600 K": [6.0, 6.0, 6.1, 6.7], "900 K": [8.0, 8.0, 8.1, 8.9]}, "seebeck_mass_in_electron_masses": {"300 K": [5.1, 5.1, 5.0, 4.1], "600 K": [3.8, 3.8, 3.7, 3.3], "900 K": [3.3, 3.3, 3.3, 3.0]}, "highest_power_factor_over_relaxation_time_1e10_W_per_m_K2_s": {"300 K": 8.1, "600 K": 11, "900 K": 12}, "doping_at_that_power_factor_per_cm3": {"300 K": 5e+20, "600 K": 7e+20, "900 K": 1e+21}, "seebeck_coefficient_at_that_power_factor_microvolt_per_K": {"300 K": 177, "600 K": 189, "900 K": 194}, "gap_of_these_bands_eV": 4.74}, "structure": {"cell": {"a": 5.561, "b": 15.182, "c": 8.762, "beta": 122.33}, "sites": [["Ba", "4e", 0.069, 0.2161, 0.353], ["Zn", "4e", 0.0728, 0.5494, 0.867], ["V", "4e", 0.4161, 0.0631, 0.2134], ["V", "4e", 0.4165, 0.6323, 0.6668], ["O", "4e", 0.2185, 0.1421, 0.7099], ["O", "4e", 0.2222, 0.5534, 0.1311], ["O", "4e", 0.2397, 0.053, 0.3216], ["O", "4e", 0.2694, 0.7156, 0.5234], ["O", "4e", 0.2976, 0.6369, 0.808], ["O", "4e", 0.312, 0.5268, 0.5581], ["O", "4e", 0.3495, 0.1616, 0.1201]], "relaxed_in": "r²SCAN", "starting_structure": "a calculated one from the Materials Project"}, "ground_state": {"method": "r²SCAN", "program": "dft", "energy_above_hull_meV_per_atom": 0, "magnetic_order": "none"}, "notes_on_the_results": {"notes": ["The bands are r²SCAN's, corrected by a fit to HSE06's own levels at 34 k-points. Near the edges the fit misses a point that is left out of it by about 6 meV, on average.", "The bands have a gap of 4.74 eV, against a gap of 3.52 eV in r²SCAN with spin–orbit coupling.", "Within 0.3 eV of their top, the valence bands have maxima at Γ (one valley), at the zone-boundary point k = (0, 0.5, 0) (one valley, 0.02 eV lower), at Γ (one valley, 0.13 eV lower), at the zone-boundary point k = (0, 0.5, 0) (one valley, 0.16 eV lower) and further off at other points. Here k is in the reciprocal axes of the conventional cell. Near the valence band's top the fit misses one of HSE06's own levels by 28 meV, so a valley there may be only the fit's, and the holes' masses and coefficients may be well off. Valleys with a barrier of under 15 meV between them count as one.", "The values without an axis are for grains of all orientations side by side. In so low a symmetry the axes are the conductivity's principal ones, which are found anew at each doping and temperature. It can conduct under 5% as well along the second and along the third as it does at best, so the coefficient there is of little use.", "The highest power factor is sought among the dopings of 10¹⁷ to 10²¹ per cm³ that give the coefficient the carriers' own sign, and leave the Fermi level within 0.5 eV of the gap. At 900 K it is still rising at one of those limits.", "The remaining notes are on the crystal's structure and ground state.", "Learned potentials relaxed some other structures of this formula and put them higher, and DFT didn't calculate them, so one may still be lower."]}, "run_times": {"this_property": ["r²SCAN+SOC single point with band energies, 3 runs (44 atoms, 18 k-points): from 42 s (bands at 4 k-points) to 1.7 min (bands at 33 k-points) on 16 vCPUs (Intel Xeon), summing to 4.0 min.", "Gaussian-process model of a hybrid's correction to the bands, 3 runs: 1 to 2 s each on 4 vCPUs (AMD EPYC), summing to 4 s.", "HSE06+SOC single point with band energies, 5 runs (44 atoms, 6 k-points, bands at 6 k-points, light settings): 4.6 to 6.9 min each on 32 vCPUs (Intel Xeon), summing to 30 min.", "BoltzTraP2, band interpolation and Boltzmann transport (44 atoms, 44 bands, 34 irreducible k-points): 7 s on 4 vCPUs (AMD EPYC).", "BoltzTraP2, band interpolation and search for valleys (44 atoms, 44 bands, 34 irreducible k-points): 2 s on 4 vCPUs (AMD EPYC).", "Together these used 17 vCPU-hours."]}}